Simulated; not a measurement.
{"formula": "BaAl2O4", "space_group": "P6_322", "property": "Seebeck coefficient against doping and temperature", "of": {"carriers": "electrons"}, "method": {"name": "Boltzmann equation at a constant relaxation time, on HSE06's bands with spin–orbit coupling, as our own script fitted them to its levels and r²SCAN's", "program": "The DFT code and BoltzTraP2 26.3.1", "known_error": "In our only tests with gaps over 1 eV in r²SCAN, on three oxides and TiCoSb, whose gaps reach 2.2 eV, it fell short of all 14 measured coefficients, typically by a third. Our checks add no k-points between the lines that a note describes, so a value can occasionally be off by several times what they show, above all where many bands cross near an edge, as in a supercell."}, "notes": ["Each mass is that of one parabolic band with as many electrons and the same conductivity or Seebeck coefficient.", "The values without an axis are for grains of all orientations side by side.", "While one sign of carrier conducts, the coefficient depends on how the relaxation time changes with energy, and not on its length. The second set of values has scattering in proportion to the density of states, which in doped crystals missed measurements by more, nearly always falling short, and sometimes had the wrong sign.", "The highest power factor is sought among the dopings of 10¹⁷ to 10²¹ per cm³ that give the coefficient the carriers' own sign, and leave the Fermi level within 0.5 eV of the gap.", "Doping only moves the Fermi level in the static crystal's bands, which is crude at 10²¹ per cm³. Phonon drag and polarons are left out, and whether the crystal can be so doped or so heated isn't calculated.", "The remaining notes are on the crystal's structure and ground state.", "The gap in r²SCAN is typically 20 to 30% too narrow, by our tests."], "caution": "Some of these results are doubtful; see the notes after them.", "structure": {"cell": {"a": 5.203, "c": 8.894}, "sites": [["Ba", "2b", 0, 0, 0.25], ["Al", "4f", "1/3", "2/3", 0.0541], ["O", "2c", "1/3", "2/3", 0.25], ["O", "6g", 0.6463, 0, 0]], "relaxed_in": "r²SCAN", "starting_structure": "a calculated one from the Materials Project"}, "values": {"net_doping_per_cm3": [1e+18, 1e+19, 1e+20, 1e+21], "seebeck_coefficient_microvolt_per_K": {"300 K": [-390, -201, -62, null], "600 K": [-481, -286, -115, null], "900 K": [-534, -337, -156, null]}, "seebeck_coefficient_with_scattering_by_density_of_states_microvolt_per_K": {"300 K": [-346, -161, -39, null], "600 K": [-433, -240, -79, null], "900 K": [-484, -288, -112, null]}, "seebeck_coefficient_by_axis_microvolt_per_K": {"a": {"300 K": [-391, -201, -62, null], "600 K": [-481, -286, -115, null], "900 K": [-534, -338, -156, null]}, "c": {"300 K": [-390, -200, -62, null], "600 K": [-480, -285, -114, null], "900 K": [-534, -337, -155, null]}}, "conductivity_over_relaxation_time_1e18_per_ohm_m_s": {"300 K": [0.062, 0.61, 5.9, null], "600 K": [0.06, 0.6, 5.8, null], "900 K": [0.058, 0.58, 5.6, null]}, "conductivity_over_relaxation_time_by_axis_1e18_per_ohm_m_s": {"a": {"300 K": [0.064, 0.64, 6.1, null], "600 K": [0.062, 0.62, 6.0, null], "900 K": [0.06, 0.6, 5.8, null]}, "c": {"300 K": [0.057, 0.57, 5.4, null], "600 K": [0.055, 0.55, 5.3, null], "900 K": [0.054, 0.53, 5.2, null]}}, "fermi_level_above_the_conduction_band_bottom_eV": {"300 K": [-0.05, 0.02, 0.17, null], "600 K": [-0.16, -0.03, 0.15, null], "900 K": [-0.29, -0.1, 0.13, null]}, "conductivity_mass_in_electron_masses": {"300 K": [0.46, 0.46, 0.48, null], "600 K": [0.47, 0.47, 0.49, null], "900 K": [0.48, 0.49, 0.5, null]}, "seebeck_mass_in_electron_masses": {"300 K": [0.45, 0.45, 0.46, null], "600 K": [0.45, 0.45, 0.46, null], "900 K": [0.46, 0.46, 0.46, null]}, "highest_power_factor_over_relaxation_time_1e10_W_per_m_K2_s": {"300 K": 2.8, "600 K": 7.7, "900 K": 14}, "doping_at_that_power_factor_per_cm3": {"300 K": 3e+19, "600 K": 7e+19, "900 K": 1e+20}, "seebeck_coefficient_at_that_power_factor_microvolt_per_K": {"300 K": -132, "600 K": -134, "900 K": -137}, "gap_of_these_bands_eV": 5.61}, "ground_state": {"method": "r²SCAN", "program": "dft", "energy_above_hull_meV_per_atom": 0, "magnetic_order": "none"}, "notes_on_the_results": {"notes": ["The bands are r²SCAN's, corrected by a fit to HSE06's own levels at 39 k-points. Near the edges the fit misses a point that is left out of it by about 1 meV, on average.", "The bands have a gap of 5.61 eV, against a gap of 4.54 eV in r²SCAN with spin–orbit coupling.", "Within 0.3 eV of their bottom, the conduction bands have minima at Γ (one valley).", "The sums count the calculated bands' states within 1.2 eV of the band edges, with BoltzTraP2's limit on the Fermi function's argument (fd._FD_XMAX) set to 60. For the second set, our script finds the mean squared velocity at each energy in bins of 0.005 meV, on up to eight randomly shifted k-meshes.", "BoltzTraP2 interpolated the bands from 352 k-points that symmetry leaves distinct, and misses further points near the edges by about 1 meV. The crystal's lattice planes lie up to 8.9 Å apart, so each k-point near a band edge was put on a line of 20 across the zone, at right angles to those planes. As a check, the sums were repeated with lines of half as many, and with a Fourier series that is smoother from one line to the next, each time with other random shifts. That changes the given tables of Seebeck coefficients and conductivities by 1% or less, with a coefficient's size taken as at least 86 μV/K and at most 500.", "A null Seebeck coefficient at one doping is where the Fermi level would lie over 0.5 eV beyond the gap, which wasn't calculated."]}, "run_times": {"this_property": ["r²SCAN+SOC single point with band energies, 8 runs (14 atoms, 75 k-points): from 10 s (bands at 11 k-points) to 75 s (bands at 133 k-points) on 16 vCPUs, summing to 4.3 min.", "Gaussian-process model of a hybrid's correction to the bands, 3 runs: 1 to 2 s each on 4 vCPUs (Intel Xeon), summing to 4 s.", "HSE06+SOC single point with band energies, 2 runs (14 atoms, 32 k-points, light settings): 3.9 min (bands at 13 k-points) and 5.3 min (bands at 18 k-points) on 16 vCPUs (AMD EPYC).", "BoltzTraP2, band interpolation and Boltzmann transport, 3 runs (14 atoms, 24 bands): from 29 s (352 irreducible k-points) to 35 s (277 irreducible k-points) on 4 vCPUs (AMD EPYC), summing to 95 s.", "BoltzTraP2, band interpolation and search for valleys (14 atoms, 24 bands, 92 irreducible k-points): 3 s on 4 vCPUs (AMD EPYC).", "Together these used 3.7 vCPU-hours."]}}